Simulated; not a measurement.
{"formula": "Ba4GaSbO8", "space_group": "Cmmm", "property": "band gap under pressure", "method": {"name": "r²SCAN, from cells of slightly less and more volume with the shape and atoms relaxed, at 0 K", "program": "dft", "known_error": "In our tests of r²SCAN on nine mostly stiff crystals without moments, the gap's dE/d ln V was on average 1.0 eV from the measured one and its dE/dP 7 meV per GPa, though a soft crystal's error per GPa can be many times that."}, "notes": ["The slopes leave out spin–orbit coupling, which can change them.", "The remaining notes are on the crystal's structure and ground state.", "The gap in r²SCAN is typically 20 to 30% too narrow, by our tests."], "values": {"gap_slope_with_pressure_meV_per_GPa": 49.1, "gap_slope_with_log_volume_eV": -4.84, "least_direct_gap_slope_with_log_volume_eV": -4.84, "hydrostatic_bulk_modulus_GPa": 98.7}, "structure": {"cell": {"a": 5.8, "b": 13.136, "c": 5.794}, "sites": [["Ba", "4i", 0, 0.3535, 0], ["Ba", "4j", 0, 0.1435, 0.5], ["Ga", "2a", 0, 0, 0], ["Sb", "2c", 0.5, 0, 0.5], ["O", "4i", 0, 0.1468, 0], ["O", "4j", 0, 0.347, 0.5], ["O", "8o", 0.2566, 0, 0.2563]], "relaxed_in": "r²SCAN", "starting_structure": "a calculated one, made by putting other elements into a structure from the Materials Project or the Crystallography Open Database and relaxing it with the learned potential PET-OMat"}, "ground_state": {"method": "r²SCAN", "program": "dft", "energy_above_hull_meV_per_atom": 0, "band_gap_eV": 3.37, "band_gap_with_spin_orbit_eV": 3.37, "magnetic_order": "none"}, "notes_on_the_results": {"notes": ["With 2% less and more volume (steps of 0.02 in ln V), and the shape and atoms relaxed, the pressure changes by +2.09 and −1.85 GPa, which is a bulk modulus of 98.7 GPa. Each 1% of volume changes a by 0.39%, b by 0.23% and c by 0.39%.", "The r²SCAN gap changes by +101 meV when squeezed and by −93 meV when stretched, so dE/d ln V is −4.84 eV and dE/dP is 49.1 meV per GPa.", "The gap stays direct, so the least direct gap has nearly the same slope."]}, "run_times": {"this_property": ["r²SCAN relaxation in a fixed cell, 6 runs (14 atoms, 200 k-points): from 10 s (1 step) to 17 s (4 steps) on 16 vCPUs (AMD EPYC), summing to 86 s.", "r²SCAN single point with band energies, 3 runs (14 atoms, 48 k-points): from 17 s (bands at 36 k-points) to 19 s (bands at 35 k-points) on 4 vCPUs (AMD EPYC), summing to 53 s.", "Together these used 26 vCPU-minutes."]}}